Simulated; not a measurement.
{"material": "amorphous As₁₆In₈Te₇₆", "family": "selector and phase-change alloys", "design": {"base": "Te", "second": "In", "second_percent": 8, "third": "As", "third_percent": 16, "fourth": null, "fourth_percent": 0}, "nominal_atomic_percent": {"As": 16.0, "In": 8.0, "Te": 76.0}, "method": "A learned potential (a NEP) made 4 melts of about 100 atoms at 1400 K. The DFT code then cooled them on r²SCAN+rVV10's own forces, from 1200 to 300 K at 14 K/ps under 0.3 GPa, at Γ, with large-core PAW datasets, a cutoff of 300 eV, a smearing of 0.15 eV, steps of 12 fs and a loose convergence of the electrons. It then relaxed the atoms and the volume at 0 K, with its usual datasets. The load was chosen to bring six trial glasses near their measured densities when a learned potential cooled them. So fast a quench leaves more disorder than a real glass has, and the composition may really crystallise or unmix. The DFT code calculated the cells in r²SCAN+rVV10 at Γ, without spin. A cell counts as relaxed if no force is over 0.15 eV/Å. A learned potential proposes how the ions follow a strain or a field, and directions in which it slides are pinned. That can leave one cell's modulus a fifth too high. The moduli are Voigt's averages, an upper bound. Neighbours are counted within 0.4 Å of the sum of their covalent radii but not across four-membered rings, and their means are over the atoms. The mean bond length averages each kind of bond's median. The formation energy is from the elements' crystals, in the same build and at the same cutoff but on their own k-meshes, with no correction. The electrons' responses are plain r²SCAN's. ε∞ and the Born charges are by perturbation theory, on a shifted 2×2×2 mesh. The spectrum is the DFT code's, of independent electrons on a 2×2×2 mesh, with the empty bands raised by HSE06's shift. Tauc's line is fitted where α is 100,000 to 400,000 per cm. The index is at 1550 nm, from that spectrum alone. The index leaves out the defects' absorption, below the Tauc gap or under 0.25 eV in r²SCAN. From that cut up to the foot of the range of Tauc's fit, or to 0.2 eV above the cut if that is higher, ε₂ is capped by a curve of Tauc's form, (1 − cut/E)², which is scaled to meet the spectrum there, so that ε₂ falls to zero with no step. That shape is a choice. The index's standard error holds the cut and the cap still. A nearly gapless cell's index can be a fifth from the others'. In plain r²SCAN the mean gap of the cells is 0.76 eV at Γ, but 0.58 eV on the spectrum's mesh, so a gap at Γ can overstate a cell's band gap.", "check_against_measurements": "None of these values has been checked against measurements.", "density_g_per_cm3": {"mean": 5.528, "standard_error": 0.054, "cells": 4}, "youngs_modulus_gpa": null, "refractive_index": {"mean": 4.22, "standard_error": 0.142, "cells": 4}, "static_dielectric_constant": {"mean": 30.675, "standard_error": 3.102, "cells": 4}, "tauc_gap_ev": {"mean": 0.78, "standard_error": 0.048, "cells": 4}, "mean_coordination": {"mean": 2.61, "standard_error": 0.059, "cells": 4}, "mean_bond_length_angstrom": {"mean": 2.774, "standard_error": 0.012, "cells": 4}, "formation_energy_ev_per_atom": {"mean": 0.031, "standard_error": 0.003, "cells": 4}, "reuss_lower_bound_on_youngs_modulus_gpa": null, "neighbours": {"As": {"As": {"number": 0.688, "median_distance_angstrom": 2.488}, "In": {"number": 0.062, "median_distance_angstrom": 2.688}, "Te": {"number": 2.297, "median_distance_angstrom": 2.645}}, "In": {"As": {"number": 0.125, "median_distance_angstrom": 2.688}, "Te": {"number": 3.969, "median_distance_angstrom": 2.856}}, "Te": {"As": {"number": 0.484, "median_distance_angstrom": 2.645}, "In": {"number": 0.418, "median_distance_angstrom": 2.856}, "Te": {"number": 1.461, "median_distance_angstrom": 2.843}}}, "spectrum": {"note": "Near and below the gap it includes the defect states that so fast a quench leaves. There one cell's transition can dominate, and so coarse a mesh can exaggerate it.", "photon_energy_ev": [0.3, 0.8, 1.3, 1.8, 2.3, 2.8, 3.3, 3.8], "epsilon_2": [0.0, 0.143, 7.654, 14.531, 17.836, 17.269, 14.807, 11.693]}, "each_cells_hse06_gap_between_levels_at_gamma_ev": [1.09, 1.192, 0.99, 0.957], "hse06_shift_of_the_spectrum_ev": 0.327, "each_cells_refractive_index": [4.213, 3.868, 4.563, 4.209], "notes_on_the_results": {"why_null": "Values of youngs_modulus_gpa and reuss_lower_bound_on_youngs_modulus_gpa that aren't known to be sound are left out.", "remarks": ["HSE06's highest filled and lowest empty levels at Γ may be a defect's.", "HSE06's shift is how much further apart it puts the six levels on each side of the gap, on average, than r²SCAN does.", "Tauc's line is fitted to the cells' mean r²SCAN spectrum of independent electrons, raised by HSE06's shift, where α is 100,000 to 400,000 cm⁻¹.", "The cells that have a spectrum have a mean density of 5.528 g/cm³.", "These cells' mean spectrum absorbs at the index's wavelength (α is about 1,000 cm⁻¹, before any cap), so that figure is the real part.", "The index depends on the place and the shape of its cut. With a linear ramp from 0.2 eV below the cut to 0.2 eV above it, in place of the cap, it would be 4.215."]}, "run_times": ["melt and quench on a learned NEP in LAMMPS, and an anneal on PET-MAD-S 1.6, of which only 4 hot melts are used here, 6 runs (100 atoms): 599 to 1,114 s each on 4 vCPUs (AMD EPYC, Intel Xeon).", "r²SCAN+rVV10 dynamics in the DFT code, for one of a quench's four stages, 16 runs (100 atoms): 165 to 229 s each on one H100.", "r²SCAN+rVV10 relaxation, 4 runs (100 atoms): 120 to 371 s each on 8 vCPUs (AMD EPYC).", "r²SCAN optical spectrum and HSE06 levels in the DFT code, 4 runs (100 atoms): 167 to 209 s each on 16 vCPUs (AMD EPYC).", "r²SCAN+rVV10 elastic constants in the DFT code, with the ions' moves proposed by the learned potential PET-MAD-S 1.6, 4 runs (100 atoms): 201 to 324 s each on 16 vCPUs (AMD EPYC, Intel Xeon).", "r²SCAN response to a field in the DFT code, 4 runs (100 atoms): 25 to 31 s each on one H100.", "r²SCAN+rVV10 force constants in the DFT code, along moves proposed by the learned potential PET-MAD-S 1.6, 4 runs (100 atoms): 152 to 188 s each on 16 vCPUs (AMD EPYC, Intel Xeon)."]}